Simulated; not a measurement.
{"fragment": "Al(Me-amd)", "formula": "AlC4H9N2", "abbreviations": {"Me-amd": "N,N'-dimethylacetamidinate, C4H9N2"}, "face": "NiAl(110)", "about": "Part of a network of reactions for the thermal atomic layer deposition of NiAl on itself. The slab was cut from the crystal at rev-vdW-DF2's lattice (a = 2.881 Å), and is 6.2 Å thick, with its lowest 50% of atoms held and Al and Ni outermost. In rev-vdW-DF2 it had the lowest surface energy of 8 endings of 5 low-index faces that aren't polar, each in its smallest cell, at chemical potentials midway between those of the film's equilibria with its two neighbouring solids. In rev-vdW-DF2's tests of this slab with Cl, CO and an adatom, a finer k-mesh than the energies' moved an energy of adsorption by up to 0.02 eV (1.2%), a wider cell (where the site was the same) by 0.01 eV (1.1%), and more held layers by 0.04 eV (2.9%), where the percentages are of those energies' mean size.", "method": "Plane-wave PAW DFT. rev-vdW-DF2 made the structures and vibrations, from starts that learned potentials proposed, and r²SCAN+rVV10, optB88-vdW and RPBE are single points on those structures. optB88-vdW is close kin to rev-vdW-DF2, so their agreement shows little, and RPBE has no dispersion, so it binds large fragments too weakly. A star marks what is adsorbed. Each fragment is alone in its cell on a clean face, where a film that grows is crowded and rough. Energies are electronic, with no zero-point energy unless they say so. The slab is Al32Ni32, with its lowest 32 atoms held, in a cell of 0.94 nm² by 25 Å, with a dipole correction. Its k-mesh is 2×2 shifted for structures and 3×3 for energies, which are extrapolated from a Gaussian smearing of 0.2 eV. Each energy had a search for lower electronic states. rev-vdW-DF2's also tested for a magnet, and the other methods have spin only where it found one. Free molecules and solids were relaxed in rev-vdW-DF2 too, in cells and meshes of their own, and each method has one cutoff for them and the slab. Atoms count as bonded within 1.22 times the sum of their covalent radii plus 0.1 Å, and hollows of different stacking aren't told apart. Wavenumbers are with the slab held still, so by the reduced mass the stretch of a bond to one of its atoms is too low, by up to about half where that atom is much the lighter.", "search": "The learned potential PET-MAD relaxed 112 starts, which were made by docking it at random sites. It then tried 96 changes to the lowest. Another learned potential relaxed 144 more starts. DFT relaxed 4 of the proposed structures.", "known_errors": ["Against 9 binding energies of H, O and small molecules on Ru, Rh and Ir, derived from measurements, the mean absolute error was 0.33 eV (29% of the mean size) in rev-vdW-DF2, 0.49 (43%) in r²SCAN+rVV10, 0.33 (29%) in optB88-vdW and 0.29 (25%) in RPBE. In rev-vdW-DF2, all of them were too strong. RPBE's error is mostly that of NH₃ and two alkanes, which it binds too weakly or not at all. In rev-vdW-DF2, 7 differences between them of over 0.2 eV (0.61 on average) were 25% off, and 100% had the right sign. So rev-vdW-DF2 missed our pass mark (0.2 eV and 25%, with differences under 50% off and 85% right in sign). Trends between faces are barely tested. No measured case had a halogen, a precursor or a large ligand, or was on Mo or a compound.", "In all 26 whole reactions that were checked against tabulated enthalpies (of metal halides, carbonyls and RuO₄), all four methods put the way from the gaseous precursor to the film too far uphill, by a mean 1.6 to 1.9 eV a molecule (47% to 57% of the mean size). Their spread doesn't show this error, and how it's shared among the steps is unknown.", "A random 75 early fragments were searched again, about three times as hard and from another seed. In rev-vdW-DF2 that found a state over 0.1 eV lower (3% of a mean formation energy) in 6 of them, by at most 0.8 eV. The larger ones among them had had about 50 to 65 starts on PET-MAD, where later ones have 112."], "formation_energy_eV": {"reaction": "Al(solid) + 4 CH4(g) + 2 NH3(g) → Al(Me-amd)* + 6.5 H2(g)", "rev-vdW-DF2": 2.31, "r²SCAN+rVV10": 2.7, "optB88-vdW": 2.1, "RPBE": 3.78, "range": "1.68 eV, 62% of their mean size (0.60 eV without RPBE)", "signs": "agree"}, "in_rev-vdW-DF2": {"bonded": "Al to 2 Al and 2 Ni", "bonds_to_the_slab_Å": {"Al1–Ni(s)": [2.39, 2.39], "Al1–Al(s)": [2.85, 2.85]}, "own_bonds_Å": {"Al1–N6": 1.93, "C2–N6": 1.44, "Al1–C7": 2.36, "N6–C7": 1.34, "C7–C8": 1.49, "Al1–N12": 1.94, "C7–N12": 1.34, "N12–C13": 1.45}, "bader_charge_e": 0.99, "bader_charges_e": {"Al1": 1.86, "C2": 0.37, "N6": -1.37, "C7": 0.98, "C8": 0.02, "N12": -1.37, "C13": 0.37}, "work_function_eV": {"clean": 4.89, "with_it": 3.15}, "d_band_centre_of_the_bonded_atoms_when_clean_eV": -1.53, "largest_move_of_a_slab_atom_Å": 0.11, "wavenumbers_cm-1": "28 35 40 61 80 84 102 108 129 148 186 199 255 272 319 503 554 577 584 796 932 1010 1063 1087 1106 1126 1139 1254 1348 1385 1404 1423 1424 1440 1441 1445 1446 1493 1513 2891 2897 2934 2944 2952 2997 2999 3005 3058", "structure_Å": "Al1 0.00 0.00 1.83; C2 1.98 -1.44 3.91; H3 2.54 -1.86 3.06; H4 2.69 -0.85 4.51; H5 1.64 -2.29 4.53; N6 0.89 -0.65 3.41; C7 0.00 -0.01 4.18; C8 0.02 -0.03 5.68; H9 -0.79 0.57 6.11; H10 -0.07 -1.07 6.04; H11 0.98 0.35 6.05; N12 -0.89 0.64 3.42; C13 -1.99 1.45 3.91; H14 -2.70 0.86 4.51; H15 -2.54 1.84 3.04; H16 -1.64 2.31 4.50; Al(s) -1.73 1.22 -0.08; Al(s) 1.73 -1.22 -0.08; Ni(s) 0.80 1.14 -0.11; Ni(s) -0.80 -1.13 -0.11"}, "run_times": ["a search for a fragment's poses with the learned potential PET-MAD (80 atoms): 797 s on 16 vCPUs (AMD EPYC).", "relaxations with a learned potential, and not DFT (80 atoms): 30 s on one shared H100.", "rev-vdW-DF2 relaxation of a slab, 5 runs (64 to 80 atoms): 23 to 312 s each on 16 vCPUs (AMD EPYC).", "rev-vdW-DF2 single point on a slab, with a search for lower electronic states, 3 runs (64 to 80 atoms): 12 to 293 s each on 16 vCPUs (AMD EPYC).", "r²SCAN+rVV10 single point on a slab, with a search for lower electronic states, 2 runs (64 to 80 atoms): 68 to 162 s each on 16 vCPUs (AMD EPYC).", "optB88-vdW single point on a slab, with a search for lower electronic states, 2 runs (64 to 80 atoms): 25 to 64 s each on 16 vCPUs (AMD EPYC).", "RPBE single point on a slab, with a search for lower electronic states, 2 runs (64 to 80 atoms): 17 to 35 s each on 16 vCPUs (AMD EPYC).", "rev-vdW-DF2 force constants of an adsorbate by finite differences in the DFT code, 3 runs (80 atoms): 452 to 698 s each on 16 vCPUs (AMD EPYC)."]}